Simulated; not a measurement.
{"formula": "Ce5Nb2O12", "space_group": "C2/m", "property": "relaxed structure and formation energy", "method": {"name": "r²SCAN+U (U = 1 eV on Ce)", "program": "dft", "known_error": "On oxides and halides of Ce and uranium in our tests, it missed measured formation enthalpies by 0.04 eV per atom on average."}, "notes": ["A learned potential took the relaxation's first steps, and DFT finished it. No distortion of lower symmetry was looked for, except any that an order of spins or orbitals brings, so the crystal may be unstable against one.", "The hull is built from a list of measured and predicted phases of these elements, in the same method. Most of those were relaxed by a learned potential and then loosely by DFT, which in a few left the potential's cell as it was.", "The energies of the metals with a U, and of O₂, F₂ and Cl₂, each have a shift that is fitted to measured formation enthalpies.", "A label such as Ce1 counts that element's sites, in the structure's order.", "The formation energy is relative to Ce's fitted energy, bcc Nb and O₂'s fitted energy.", "Our list of phases has no other structure of this formula, so none was compared.", "The electrons with a U may settle in several states, and this is the lowest that a search found in this cell. The moment on Ce is the spin alone, without the orbital moment, which opposes the spin and is usually larger.", "Its gap is called direct or indirect in the zone of the magnetic cell, which is twice as large as the crystal's primitive cell and folds its bands.", "In our tests on UO₂, CeO₂ and CeF₃, the gap in r²SCAN+U was about 1 to 3 eV too narrow (against the measured gaps in Chen and Kaltsoyannis, J. Phys. Chem. C 126, 11426, 2022; Lukens et al., Chemical Science, 2023; and Itoh et al., Journal of Luminescence, 2009).", "r²SCAN+U can choose the wrong magnetic order, or give one to a crystal that really has none."], "caution": "Some of these results are doubtful; see the notes after them.", "values": {"formation_energy_eV_per_atom": -3.611, "energy_above_hull_meV_per_atom": 14, "band_gap_eV": 0.18, "gap_is_direct": false, "least_direct_gap_eV": 0.2, "density_g_per_cm3": 6.21, "volume_Å3_per_atom": 15.18, "magnetic_order": "antiferromagnetic", "kind_of_order_is_decided_in_this_method": false, "net_moment_μB_per_formula_unit": 0.0, "dimensions_of_bonding": 3, "is_polar": false, "nearest_neighbours_Å": {"Nb–O": 1.96, "Ce–O": 2.41}, "neighbours": {"Ce1": "6 O (2 at 2.42 and 4 at 2.44 Å) [CeO₆ octahedron, angles 77 to 103°]", "Ce2 and Ce3": "7 O at 2.41 to 2.54 Å", "Nb": "6 O (2 at 1.96, 2 at 2.03 and 2 at 2.13 Å) [NbO₆ octahedron, angles 80 to 94°]", "O1": "2 Nb at 2.03 Å (87° apart) and 1 Ce at 2.42 Å", "O2": "2 Nb at 2.13 Å (100° apart) and 2 Ce at 2.42 and 2.44 Å", "O3": "4 Ce (3 at 2.41 and 1 at 2.44 Å)", "O4": "1 Nb at 1.96 Å and 3 Ce (1 at 2.44 and 2 at 2.54 Å)"}, "shortest_distances_of_other_pairs_Å": {"Nb–Nb": 2.81, "Ce–Nb": 3.51, "Ce–Ce": 3.65}, "lowest_mixture_of_other_formulas": [{"formula": "Ce3NbO7", "space_group": "Cmcm", "share_of_atoms": 0.965, "formation_energy_eV_per_atom": -3.674, "structure_is_by_analogy": true}, {"formula": "NbO", "space_group": "Pm-3m", "share_of_atoms": 0.035, "formation_energy_eV_per_atom": -2.292, "structure_is_from": "the Materials Project"}], "energy_above_that_mixture_meV_per_atom": 14}, "structure": {"cell": {"a": 12.819, "b": 6.078, "c": 7.768, "beta": 107.63}, "sites": [["Ce", "2a", 0, 0, 0], ["Ce", "4i", 0.3086, 0, 0.1403], ["Ce", "4i", 0.3101, 0, 0.671], ["Nb", "4h", 0, 0.231, 0.5], ["O", "4i", -0.0012, 0, 0.3103], ["O", "4i", 0.4994, 0, 0.6755], ["O", "8j", 0.1559, 0.2507, 0.0773], ["O", "8j", 0.1593, 0.2621, 0.5789]], "relaxed_in": "r²SCAN+U (U = 1 eV on Ce)", "before_relaxation": {"source": "a calculated one from the Alexandria database", "space_group": "C2/m", "cell": {"a": 12.694, "b": 6.005, "c": 7.757, "beta": 107.69}, "sites": [["Ce", "2a", 0, 0, 0], ["Ce", "4i", 0.3107, 0, 0.1444], ["Ce", "4i", 0.311, 0, 0.6666], ["Nb", "4h", 0, 0.2215, 0.5], ["O", "4i", 0.0021, 0, 0.2956], ["O", "4i", 0.4987, 0, 0.6856], ["O", "8j", 0.1568, 0.2513, 0.0754], ["O", "8j", 0.1664, 0.2649, 0.5863]]}}, "notes_on_the_results": {"notes": ["Through its 6 O, Ce1 shares edges with 2 Ce, and corners with 8 Ce (Ce–O–Ce 122°) and 4 Nb. Through its 7 O, Ce2 shares edges with 7 Ce and 2 Nb, and corners with 3 Ce. Through its 7 O, Ce3 shares edges with 6 Ce and 2 Nb, and corners with 3 Ce and 2 Nb. Through its 6 O, Nb shares edges with 4 Ce and 2 Nb, and corners with 4 Ce.", "The magnetic order is undecided, since the lowest states are too close to rank with confidence.", "Occupations of the f shells' natural orbitals, out of 1 for each spin, with U = 1 eV on Ce: Ce1, majority 0.99, 0.04 × 2, 0.03, 0.01 × 3 and minority 0.03, 0.02 × 2, 0.01 × 3, 0.00; Ce2, majority 0.95, 0.03, 0.02 × 3, 0.01 × 2 and minority 0.03, 0.02 × 3, 0.01 × 3; Ce3, majority 0.98, 0.03, 0.02 × 2, 0.01 × 3 and minority 0.03, 0.02 × 2, 0.01 × 4."]}, "run_times": {"relaxation_and_ground_state": ["The learned potential PET-MAD, first guess at the structure, which DFT may not use (19 atoms): 11 s on 4 vCPUs (AMD EPYC).", "r²SCAN+U single point, with its SCF unconverged (19 atoms, 36 k-points, spin-polarised): 3.1 min on 4 vCPUs (AMD EPYC).", "r²SCAN+U single point, with its SCF unconverged (19 atoms, 72 k-points, spin-polarised, light settings): 2.3 min on 16 vCPUs (AMD EPYC).", "r²SCAN+U single point, 65 runs (spin-polarised): from 30 s (19 atoms, 72 k-points, light settings) to 64 min (38 atoms, 50 k-points, light settings) on 16 vCPUs, summing to 4.8 h.", "r²SCAN+U single point, 2 runs (19 atoms): 85 s (72 k-points, light settings) and 98 s (36 k-points, spin-polarised) on 4 vCPUs (AMD EPYC).", "r²SCAN+U single point (38 atoms, 72 k-points, spin-polarised): 9.3 min on 32 vCPUs (AMD EPYC).", "r²SCAN+U search for the lowest filling of the orbitals, 2 runs (spin-polarised, light settings): 7.9 min (19 atoms, 15 k-points) and 11 min (38 atoms, 9 k-points) on 4 vCPUs (AMD EPYC).", "r²SCAN+U relaxation (19 atoms, 162 k-points, spin-polarised, 10 steps): 12 min on 16 vCPUs (AMD EPYC).", "r²SCAN+U single point with band energies, 3 runs (38 atoms, 72 k-points, spin-polarised): from 8.0 min (bands at 20 k-points) to 15 min (bands at 97 k-points) on 16 vCPUs (AMD EPYC), summing to 37 min.", "Together these used 98 vCPU-hours."]}}